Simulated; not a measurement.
{"formula": "TmAu", "space_group": "Pm-3m", "property": "relaxed structure and ground state", "method": {"name": "B3LYP", "program": "our DFT code", "in_general": "The crystal is relaxed with density functional theory in our DFT code, a plane-wave PAW code, using B3LYP, a hybrid functional that was fitted to molecules, with a fifth of exact exchange, with spin. DFT starts from a learned potential's guess (PET-MAD or PET-OMat) where that lies near the starting structure, and from the starting structure too where the guess goes far. A few collinear magnetic orders are tried wherever a moment survives, and the relaxation keeps the starting symmetry unless such an order lowers it. All this is at 0 K, for perfectly ordered crystals, without zero-point energy, spin–orbit coupling, a Hubbard U or long-range dispersion forces. Here r²SCAN relaxes each crystal first and searches its magnetic orders. B3LYP then relaxes it again on a coarser k-mesh, and its energy is corrected to the usual mesh by the change that r²SCAN shows between the two. In HSE06, where we tested it, that leaves an error of about 2 meV per atom in an insulator, and up to 20 in a metal. Where both functionals give a crystal no moments and a gap of over 0.15 eV, and r²SCAN shows that the coarser mesh displaces its structure, that is corrected in the same way.", "caveats": ["Holding 4f in the core can leave false steps in formation energy against La and Lu, which keep it in the valence. We haven't measured them in B3LYP. A frozen 4f shell overstates the lanthanides' contraction. In our r²SCAN tests against measured cells, insulators' volumes were typically 2% too large with Pr or Nd and 1 to 2% too small with Dy to Tm, against 0.5% too large with Y, La or Lu.", "Our PAW files hold the 4f electrons of Tm in the core, as those of a trivalent ion, so its 4f moments and levels are left out unless a method treats that shell by name."]}, "notes": ["Tm is calculated as trivalent, with its 4f electrons held in the core, so their moment and levels are left out. Its PAW file is pslibrary's, regenerated by Quantum ESPRESSO 7.5's atomic code with an added f projector that was set by agreement with VASP.", "Holding 4f in the core can leave false steps in formation energy against La and Lu, which keep it in the valence. We haven't measured them in B3LYP. A frozen 4f shell overstates the lanthanides' contraction. In our r²SCAN tests against measured cells, insulators' volumes were typically 2% too large with Pr or Nd and 1 to 2% too small with Dy to Tm, against 0.5% too large with Y, La or Lu.", "B3LYP began from r²SCAN's result, and ran on a coarser k-mesh. Its energy is corrected to the usual mesh by the change that r²SCAN shows between the two, which in a metal leaves it uncertain by 5 to 20 meV per atom."], "structure": {"cell": {"a": 3.582}, "sites": [["Tm", "1a", 0, 0, 0], ["Au", "1b", 0.5, 0.5, 0.5]], "relaxed_in": "B3LYP", "starting_structure": "a measured one from the Crystallography Open Database", "before_relaxation": {"space_group": "Pm-3m", "cell": {"a": 3.52}, "sites": [["Tm", "1a", 0, 0, 0], ["Au", "1b", 0.5, 0.5, 0.5]]}}, "values": {"volume_Å3_per_atom": 22.98, "density_g_per_cm3": 13.22, "formation_energy_eV_per_atom": -0.989, "band_gap_eV": 0.0, "magnetic_order_without_4f_moments": "none"}, "measured": ["Measured at an unlisted temperature: a = 3.520 Å (McMasters et al., Journal of the Less Common Metals, 1971; COD 1510316). The relaxed volume is 5.4% larger."], "notes_on_the_results": {"notes": ["Relaxed TmAu: space group Pm-3m, 2 atoms in the primitive cell, 22.98 Å³ per atom, 13.22 g/cm³", "Neighbours: Tm has 8 Au at 3.10 Å and 6 Tm at 3.58 Å. Au has 8 Tm at 3.10 Å and 6 Au at 3.58 Å.", "Formation energy: −0.989 eV per atom, from hcp Tm (space group P6_3/mmc, with weak ferrimagnetic 5d moments in B3LYP) and fcc Au (space group Fm-3m).", "Magnetism: no moments. Tm's 4f moment is left out, since its 4f electrons are held in the core. No lower state with moments came from a search in r²SCAN.", "r²SCAN had relaxed the crystal to 21.82 Å³ per atom.", "Band gap (B3LYP): none, so it is a metal."]}, "run_times": {"this_calculation": ["Our DFT code, r²SCAN single point, 6 runs (2 atoms): from 4 s (11×11×11 k-mesh) to 8 s (4,394 k-points) on 4 vCPUs (Intel Xeon), summing to 38 s.", "Our DFT code, r²SCAN relaxation, 2 runs (2 atoms, 5 steps): 13 s (2,048 k-points) and 17 s (5,324 k-points) on 4 vCPUs (Intel Xeon).", "Our DFT code, B3LYP relaxation (2 atoms, 11×11×11 k-mesh, 5 steps): 3.6 min on 16 vCPUs (AMD EPYC).", "Together these used 62 vCPU-minutes."]}}